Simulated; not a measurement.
{"material": "MgGa₂ on InAs(001)", "family": "metallic compounds on III–V and II–VI semiconductors", "design": {"semiconductor": "InAs", "face": "(001)", "contact": "MgGa2"}, "name": "MgGa₂ on InAs(001)", "semiconductor": "InAs", "semiconductor_face": "(001)", "contact": "MgGa2", "contact_structure": "relaxed from COD 1523559", "contact_space_group": "P6_3/mmc", "spin": "none, so any magnetic order is left out", "terminating_element": null, "segregated_element": null, "method": "Periodic cells of alternating semiconductor and contact, each with two interfaces and its own orientation of the contact, which takes the strain. The learned potential PET-MAD chose each cell's endings and arrangement. Our DFT code then relaxed all but the semiconductor's middle in r²SCAN (PAW, 480 eV). A barrier joins r²SCAN's Fermi level to the bulk's HSE06 band edges through the electrostatic potential in that middle, with spin–orbit coupling in the valence edge. It and the interface energy are means of the cell's two interfaces. The interface energy is against the bulk semiconductor and the strained contact, whose strain energy is the learned potential's, at the chemical potentials given, which are in the middle of any range that is left free, and against the pure element for any added atoms. That with no reservoir has each cell at the potentials that favour it least, of those that the two crystals allow. A relaxation has settled once its forces are under 0.12 eV/Å and the next step promises under 0.03 eV, or once they are under 0.35 eV/Å and two steps have gained under 0.03 eV.", "check_against_measurements": {"summary": "This method failed its comparison with measurements on such contacts. Against 47 published barriers of cleanly laid contacts on III–V crystals, nearly all pure metals and two on an antimony-covered face, it was 0.30 eV off (root mean square), and 0.19 eV too low on average. The difference between two contacts on one crystal was 0.22 eV off, which is worse than the 0.17 eV of predicting none, though the difference between two semiconductors under one metal did beat that. These compounds, the ordered alloys and interface energies are unchecked. So these values are this method's, and aren't known to be a real contact's.", "properties": {}}, "notes": ["with one cell, the barrier is that of the arrangement found, and another search could give a different one", "arsenic's chemical potential is against its layers as r²SCAN relaxed them, which lie much further apart than in grey arsenic", "every interface is clean and at 0 K; the search lets the outer 3 to 4 Å of each crystal mix, which for a reactive metal can take up most or all of the contact, as that may be only 11 Å thick", "the search is short and can miss the lowest arrangement, and the barriers have no image lowering or band bending", "the k-mesh is shifted to leave out the zone's centre, so states at a band's very edge aren't sampled; a negative barrier means that the Fermi level lies in the band, and its size is rough", "VASP supplied the band edges' small steps from the k-mesh to the true extrema, and the spin–orbit shift"], "caution": "Some of these results are doubtful; see the notes after them.", "electron_barrier_eV": -0.65, "hole_barrier_eV": 0.9, "hse06_band_gap_eV": 0.25, "interface_energy_J_per_m2": 0.11, "interface_energy_with_no_reservoir_J_per_m2": 0.43, "values_are": "means over the cells", "cells_without_a_result": 0, "barrier_standard_error_eV": 0.16, "barrier_standard_error_is": "from the difference between a cell's two interfaces", "chemical_potentials_against_the_elements_eV": {"In": -0.39, "As": -0.39, "Mg": -0.22, "Ga": -0.11}, "cells": [{"contact_face": "(10-10)", "contact_strains_percent": [0.9, -6.8], "area_angstrom2": 111.9, "formula": "As54Ga48In48Mg34", "electron_barrier_eV": -0.65, "hole_barrier_eV": 0.9, "interface_energy_J_per_m2": 0.11, "rough_electron_barriers_at_the_semiconductors_upper_and_lower_faces_from_the_field_in_its_middle_eV": [-0.81, -0.49], "k_mesh": [4, 2, 1], "largest_force_eV_per_angstrom": 0.087, "relaxation_settled": true, "thickest_mixed_layer_angstrom": 1.5, "contact_atoms": 82, "contact_atoms_over_3.6_angstrom_from_the_semiconductors": 64, "structure_from_the_learned_potential": {"lattice_angstrom": [[8.638, 0.0, 0.0], [0.0, 12.957, 0.0], [-2.388, -4.965, 40.125]], "species": ["Ga", "Ga", "Ga", "Ga", "Ga", "Ga", "Ga", "Ga", "Ga", "Ga", "Ga", "Ga", "Ga", "Ga", "Ga", "Ga", "Mg", "Mg", "Mg", "Mg", "Mg", "Mg", "Mg", "Mg", "Mg", "As", "As", "As", "As", "As", "As", "In", "In", "In", "In", "In", "In", "As", "As", "As", "As", "As", "As", "In", "In", "In", "In", "In", "In", "As", "As", "As", "As", "As", "As", "In", "In", "In", "In", "In", "In", "As", "As", "As", "As", "As", "As", "In", "In", "In", "In", "In", "In", "As", "As", "As", "As", "As", "As", "In", "In", "In", "In", "In", "In", "As", "As", "As", "As", "As", "As", "In", "In", "In", "In", "In", "In", "As", "As", "As", "As", "As", "As", "In", "In", "In", "In", "In", "In", "As", "As", "As", "As", "As", "As", "In", "In", "In", "In", "In", "In", "Mg", "As", "As", "As", "As", "As", "As", "Mg", "Mg", "Mg", "Mg", "Mg", "Mg", "Mg", "Mg", "Ga", "Ga", "Ga", "Ga", "Ga", "Ga", "Ga", "Ga", "Ga", "Ga", "Ga", "Ga", "Ga", "Ga", "Ga", "Ga", "Mg", "Mg", "Mg", "Mg", "Mg", "Mg", "Mg", "Mg", "Ga", "Ga", "Ga", "Ga", "Ga", "Ga", "Ga", "Ga", "Ga", "Ga", "Ga", "Ga", "Ga", "Ga", "Ga", "Ga", "Mg", "Mg", "Mg", "Mg", "Mg", "Mg", "Mg", "Mg"], "cartesian_positions_angstrom": [[4.338, 7.312, -17.551], [0.011, 7.297, -17.456], [4.336, 9.96, -17.586], [0.011, 9.977, -17.485], [0.07, 3.481, -17.276], [4.256, 0.793, -17.406], [0.065, 0.817, -17.302], [4.24, 3.462, -17.34], [6.46, 0.042, -16.284], [6.458, 4.252, -16.261], [6.463, 6.767, -16.213], [6.464, 10.484, -16.236], [2.172, 4.459, -16.166], [2.179, 12.818, -16.204], [2.198, 7.076, -16.112], [2.201, 10.208, -16.131], [2.162, 2.151, -14.765], [8.054, 8.629, -14.809], [4.778, 8.63, -14.897], [6.472, 2.144, -14.658], [4.33, 4.499, -14.408], [8.621, 12.742, -14.453], [4.328, 12.747, -14.436], [8.613, 4.5, -14.424], [2.139, 8.631, -13.555], [0.009, 2.137, -13.084], [4.304, 2.139, -13.071], [4.258, 10.583, -13.089], [0.07, 6.661, -13.078], [4.251, 6.674, -13.082], [0.076, 10.593, -13.084], [6.474, 6.602, -11.566], [6.479, 10.659, -11.569], [2.153, 2.148, -11.378], [6.476, 2.15, -11.342], [2.173, 10.838, -11.397], [2.164, 6.422, -11.394], [6.478, 4.401, -10.013], [6.48, 12.856, -10.012], [2.16, 8.631, -9.915], [6.481, 8.631, -9.896], [2.159, 0.0, -9.892], [2.158, 4.299, -9.893], [4.363, 4.323, -8.398], [4.365, 12.942, -8.397], [8.591, 12.941, -8.396], [0.003, 8.634, -8.384], [4.317, 8.633, -8.385], [8.589, 4.325, -8.397], [4.329, 2.154, -6.895], [4.321, 6.471, -6.874], [4.321, 10.794, -6.874], [-0.009, 2.154, -6.896], [-0.0, 6.472, -6.874], [-0.0, 10.794, -6.873], [6.478, 10.797, -5.344], [6.478, 2.16, -5.344], [6.478, 6.478, -5.344], [2.16, 10.797, -5.344], [2.16, 2.16, -5.344], [2.16, 6.478, -5.344], [6.478, 0.0, -3.818], [6.478, 4.319, -3.818], [6.478, 8.638, -3.818], [2.16, 0.0, -3.818], [2.16, 4.319, -3.818], [2.16, 8.638, -3.818], [0.0, 8.638, -2.29], [0.0, 0.0, -2.29], [0.0, 4.319, -2.29], [4.319, 8.638, -2.29], [4.319, 0.0, -2.29], [4.319, 4.319, -2.29], [0.0, 10.797, -0.764], [0.0, 2.16, -0.764], [0.0, 6.478, -0.764], [4.319, 10.797, -0.764], [4.319, 2.16, -0.764], [4.319, 6.478, -0.764], [2.16, 6.478, 0.764], [2.16, 10.797, 0.764], [2.16, 2.16, 0.764], [6.478, 6.478, 0.764], [6.478, 10.797, 0.764], [6.478, 2.16, 0.764], [2.16, 8.638, 2.29], [2.16, 0.0, 2.29], [2.16, 4.319, 2.29], [6.478, 8.638, 2.29], [6.478, 0.0, 2.29], [6.478, 4.319, 2.29], [4.319, 4.319, 3.818], [4.319, 8.638, 3.818], [4.319, 0.0, 3.818], [0.0, 4.319, 3.818], [0.0, 8.638, 3.818], [0.0, 0.0, 3.818], [4.319, 6.478, 5.344], [4.319, 10.797, 5.344], [4.319, 2.16, 5.344], [0.0, 6.478, 5.344], [0.0, 10.797, 5.344], [0.0, 2.16, 5.344], [6.479, 2.119, 6.853], [6.466, 6.489, 6.859], [6.484, 10.855, 6.854], [2.159, 2.146, 6.852], [2.168, 6.474, 6.826], [2.155, 10.831, 6.837], [6.481, 8.675, 8.341], [6.483, 4.294, 8.361], [2.118, 12.961, 8.418], [6.475, 0.018, 8.445], [2.154, 8.65, 8.453], [2.174, 4.311, 8.51], [4.27, 12.905, 9.901], [4.427, 8.801, 9.942], [4.464, 4.161, 10.013], [0.001, 12.954, 9.988], [8.522, 8.706, 9.975], [8.509, 4.364, 10.003], [2.263, 6.508, 10.067], [4.406, 6.502, 11.459], [0.257, 6.527, 11.557], [4.436, 1.975, 11.614], [0.095, 2.253, 11.581], [8.478, 10.827, 11.54], [4.294, 10.869, 11.619], [6.67, 1.149, 12.622], [6.657, 6.655, 12.642], [2.029, 10.286, 12.672], [2.321, 2.856, 12.753], [6.428, 10.311, 13.008], [3.86, 0.039, 13.655], [3.599, 6.875, 13.952], [8.19, 3.477, 14.059], [1.926, 4.772, 14.856], [1.898, 8.87, 15.017], [6.31, 12.203, 14.979], [6.155, 1.919, 15.148], [6.318, 5.396, 15.004], [6.308, 8.219, 14.885], [1.775, 1.52, 15.053], [1.909, 11.609, 15.12], [4.178, 11.472, 16.292], [8.432, 12.053, 16.37], [3.936, 2.255, 16.196], [4.097, 4.969, 16.151], [8.354, 1.725, 16.48], [4.176, 8.741, 16.234], [8.48, 8.144, 16.278], [8.542, 5.495, 16.315], [6.499, 10.093, 17.062], [6.354, 3.675, 17.408], [1.88, 10.101, 17.635], [1.828, 3.604, 17.546], [6.041, 0.371, 17.648], [6.125, 6.915, 17.525], [2.204, 0.315, 17.611], [2.222, 6.896, 17.348], [8.333, 8.741, 18.841], [8.384, 2.309, 18.928], [4.155, 8.779, 18.897], [4.115, 2.321, 18.819], [8.323, 11.467, 18.885], [8.382, 5.008, 18.846], [4.146, 11.418, 18.948], [4.111, 5.008, 18.776], [6.238, 1.735, 20.154], [6.26, 8.246, 20.219], [1.941, 1.708, 20.076], [1.907, 8.238, 20.064], [6.257, 12.028, 20.255], [6.245, 5.594, 20.099], [1.899, 11.985, 20.154], [1.929, 5.6, 20.0], [4.107, 10.139, 21.542], [4.125, 3.666, 21.32], [8.39, 10.127, 21.402], [8.399, 3.677, 21.337], [4.061, 0.445, 21.414], [4.055, 6.874, 21.377], [8.438, 0.492, 21.456], [8.441, 6.838, 21.415]]}, "structure_relaxed_in_r2scan": {"lattice_angstrom": [[8.638, 0.0, 0.0], [0.0, 12.957, 0.0], [-2.357, -4.981, 40.088]], "species": ["Ga", "Ga", "Ga", "Ga", "Ga", "Ga", "Ga", "Ga", "Ga", "Ga", "Ga", "Ga", "Ga", "Ga", "Ga", "Ga", "Mg", "Mg", "Mg", "Mg", "Mg", "Mg", "Mg", "Mg", "Mg", "As", "As", "As", "As", "As", "As", "In", "In", "In", "In", "In", "In", "As", "As", "As", "As", "As", "As", "In", "In", "In", "In", "In", "In", "As", "As", "As", "As", "As", "As", "In", "In", "In", "In", "In", "In", "As", "As", "As", "As", "As", "As", "In", "In", "In", "In", "In", "In", "As", "As", "As", "As", "As", "As", "In", "In", "In", "In", "In", "In", "As", "As", "As", "As", "As", "As", "In", "In", "In", "In", "In", "In", "As", "As", "As", "As", "As", "As", "In", "In", "In", "In", "In", "In", "As", "As", "As", "As", "As", "As", "In", "In", "In", "In", "In", "In", "Mg", "As", "As", "As", "As", "As", "As", "Mg", "Mg", "Mg", "Mg", "Mg", "Mg", "Mg", "Mg", "Ga", "Ga", "Ga", "Ga", "Ga", "Ga", "Ga", "Ga", "Ga", "Ga", "Ga", "Ga", "Ga", "Ga", "Ga", "Ga", "Mg", "Mg", "Mg", "Mg", "Mg", "Mg", "Mg", "Mg", "Ga", "Ga", "Ga", "Ga", "Ga", "Ga", "Ga", "Ga", "Ga", "Ga", "Ga", "Ga", "Ga", "Ga", "Ga", "Ga", "Mg", "Mg", "Mg", "Mg", "Mg", "Mg", "Mg", "Mg"], "cartesian_positions_angstrom": [[4.345, 7.314, -17.517], [-0.014, 7.31, -17.467], [4.364, 9.953, -17.558], [-0.005, 9.969, -17.525], [0.042, 3.454, -17.271], [4.278, 0.845, -17.359], [0.034, 0.863, -17.282], [4.266, 3.434, -17.309], [6.465, 0.034, -16.267], [6.462, 4.267, -16.242], [6.465, 6.738, -16.158], [6.483, 10.523, -16.214], [2.167, 4.422, -16.162], [2.173, 12.858, -16.207], [2.176, 6.965, -16.122], [2.2, 10.31, -16.17], [2.16, 2.154, -14.791], [8.039, 8.629, -14.868], [4.842, 8.64, -14.927], [6.472, 2.146, -14.698], [4.328, 4.504, -14.425], [8.63, 12.748, -14.47], [4.324, 12.752, -14.457], [8.62, 4.501, -14.439], [2.143, 8.628, -13.652], [0.003, 2.142, -13.071], [4.311, 2.142, -13.057], [4.249, 10.585, -13.082], [0.067, 6.671, -13.07], [4.245, 6.683, -13.072], [0.08, 10.59, -13.082], [6.473, 6.619, -11.597], [6.48, 10.641, -11.606], [2.156, 2.148, -11.401], [6.478, 2.149, -11.364], [2.168, 10.833, -11.42], [2.16, 6.422, -11.418], [6.478, 4.41, -10.001], [6.48, 12.848, -10.002], [2.159, 8.63, -9.895], [6.481, 8.634, -9.878], [2.159, -0.003, -9.879], [2.157, 4.3, -9.878], [4.363, 4.324, -8.41], [4.365, 12.939, -8.41], [8.592, 12.939, -8.408], [0.006, 8.634, -8.397], [4.315, 8.634, -8.4], [8.591, 4.325, -8.408], [4.328, 2.154, -6.88], [4.32, 6.474, -6.86], [4.32, 10.793, -6.858], [-0.01, 2.154, -6.879], [-0.001, 6.474, -6.858], [-0.001, 10.793, -6.857], [6.478, 10.797, -5.344], [6.478, 2.16, -5.344], [6.478, 6.478, -5.344], [2.16, 10.797, -5.344], [2.16, 2.16, -5.344], [2.16, 6.478, -5.344], [6.478, 0.0, -3.818], [6.478, 4.319, -3.818], [6.478, 8.638, -3.818], [2.16, 0.0, -3.818], [2.16, 4.319, -3.818], [2.16, 8.638, -3.818], [0.0, 8.638, -2.29], [0.0, 0.0, -2.29], [0.0, 4.319, -2.29], [4.319, 8.638, -2.29], [4.319, 0.0, -2.29], [4.319, 4.319, -2.29], [0.0, 10.797, -0.764], [0.0, 2.16, -0.764], [0.0, 6.478, -0.764], [4.319, 10.797, -0.764], [4.319, 2.16, -0.764], [4.319, 6.478, -0.764], [2.16, 6.478, 0.764], [2.16, 10.797, 0.764], [2.16, 2.16, 0.764], [6.478, 6.478, 0.764], [6.478, 10.797, 0.764], [6.478, 2.16, 0.764], [2.16, 8.638, 2.29], [2.16, 0.0, 2.29], [2.16, 4.319, 2.29], [6.478, 8.638, 2.29], [6.478, 0.0, 2.29], [6.478, 4.319, 2.29], [4.319, 4.319, 3.818], [4.319, 8.638, 3.818], [4.319, 0.0, 3.818], [0.0, 4.319, 3.818], [0.0, 8.638, 3.818], [0.0, 0.0, 3.818], [4.319, 6.478, 5.344], [4.319, 10.797, 5.344], [4.319, 2.16, 5.344], [0.0, 6.478, 5.344], [0.0, 10.797, 5.344], [0.0, 2.16, 5.344], [6.478, 2.101, 6.874], [6.467, 6.481, 6.866], [6.484, 10.855, 6.878], [2.161, 2.147, 6.881], [2.166, 6.456, 6.854], [2.157, 10.813, 6.863], [6.49, 8.658, 8.318], [6.464, 4.292, 8.331], [2.111, 12.948, 8.408], [6.474, 0.008, 8.458], [2.158, 8.628, 8.434], [2.171, 4.307, 8.508], [4.252, 12.877, 9.936], [4.445, 8.772, 9.954], [4.483, 4.149, 10.054], [0.012, 12.945, 10.031], [8.524, 8.694, 9.986], [8.475, 4.357, 10.007], [2.274, 6.496, 10.136], [4.443, 6.484, 11.451], [0.224, 6.514, 11.536], [4.409, 1.961, 11.604], [0.087, 2.247, 11.558], [8.498, 10.799, 11.535], [4.312, 10.814, 11.58], [6.649, 1.198, 12.678], [6.664, 6.66, 12.723], [2.06, 10.336, 12.726], [2.294, 2.851, 12.796], [6.432, 10.338, 13.035], [3.879, 0.16, 13.844], [3.6, 6.899, 13.953], [8.192, 3.516, 14.104], [1.887, 4.845, 14.842], [1.868, 8.81, 14.987], [6.339, 12.242, 14.985], [6.126, 2.033, 15.146], [6.284, 5.337, 15.016], [6.28, 8.247, 14.922], [1.711, 1.523, 15.06], [1.939, 11.63, 15.12], [4.205, 11.464, 16.297], [8.451, 12.001, 16.359], [3.914, 2.269, 16.229], [4.068, 4.998, 16.182], [8.297, 1.734, 16.482], [4.149, 8.741, 16.261], [8.458, 8.161, 16.287], [8.511, 5.536, 16.338], [6.476, 10.091, 17.187], [6.35, 3.684, 17.477], [1.888, 10.1, 17.618], [1.815, 3.617, 17.535], [6.012, 0.376, 17.656], [6.093, 6.924, 17.546], [2.204, 0.314, 17.618], [2.198, 6.908, 17.391], [8.379, 8.815, 18.854], [8.41, 2.357, 18.938], [4.154, 8.839, 18.904], [4.109, 2.352, 18.837], [8.362, 11.414, 18.879], [8.421, 4.954, 18.875], [4.141, 11.413, 18.948], [4.108, 4.977, 18.793], [6.256, 1.69, 20.122], [6.283, 8.235, 20.176], [1.946, 1.657, 20.083], [1.932, 8.201, 20.048], [6.275, 12.048, 20.203], [6.272, 5.66, 20.056], [1.906, 12.013, 20.137], [1.953, 5.641, 20.017], [4.135, 10.131, 21.497], [4.138, 3.655, 21.319], [8.415, 10.12, 21.392], [8.449, 3.665, 21.38], [4.077, 0.445, 21.398], [4.079, 6.862, 21.354], [8.441, 0.49, 21.438], [8.463, 6.825, 21.381]]}}], "notes_on_the_results": {"notes": ["in cell 1 the two interfaces together are rich in the semiconductor's anions, as the search could choose among a face's endings and add atoms; a real contact with fewer to draw on could have another barrier", "at electron barriers under 0.11 eV the Fermi level is inside r²SCAN's own conduction band, whose electrons may hold the barrier up", "the search could add or remove atoms at the chemical potentials given, as if from a reservoir, and the interface energy includes what that gained; had the two crystals been their only source, with pure elements left over, the same cells would give 0.43 J/m², or less if those elements reacted in turn"]}, "run_times": ["structure search with the learned potential PET-MAD (184 atoms): 506 s on 16 vCPUs (Intel Xeon).", "r²SCAN relaxation in our DFT code (184 atoms): 139 s on 60 vCPUs (AMD EPYC).", "r²SCAN single point in our DFT code (184 atoms): 371 s on 60 vCPUs (AMD EPYC)."]}